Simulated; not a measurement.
{"formula": "Sc3Ni8Rh", "space_group": "R3m", "property": "magnetocrystalline anisotropy and orbital moments", "method": {"name": "r²SCAN with spin–orbit coupling, in the projected form, by second variation, summed by tetrahedra, without the spins' canting", "program": "dft", "known_error": "On 20 ferromagnetic metals in our tests, given their measured structures and orders, it had the measured easy direction for 16 and the anisotropy constant within a factor of two for 10, but another order can reverse its sign. r²SCAN has no unique form for spins that can tilt. On 60 random magnets with small cells, in the DFT code but with smearing, older PAW data and coarser k-meshes, the spin–orbit part in its multicollinear form, which we trust less, differed from the projected form's by a median of 21%, and had the other sign for 6."}, "notes": ["The anisotropy is for 0 K, and includes the dipolar energy. We haven't tested the orbital moments against measurements.", "An element's sites are numbered as they come in the structure."], "caution": "Some of these results are doubtful; see the notes after them.", "structure": {"cell": {"a": 4.786, "c": 23.528}, "sites": [["Sc", "3a", 0, 0, 0], ["Sc", "3a", 0, 0, 0.1312], ["Sc", "3a", 0, 0, 0.5183], ["Ni", "3a", 0, 0, 0.3198], ["Ni", "3a", 0, 0, 0.8198], ["Ni", "9b", 0.1667, 0.8333, 0.403], ["Ni", "9b", 0.1687, 0.8313, 0.9031], ["Rh", "3a", 0, 0, 0.637]], "relaxed_in": "r²SCAN", "starting_structure": "a calculated one from the Alexandria database"}, "values": {"anisotropy_constant_MJ_per_m3": 0.16, "anisotropy_energy_meV_per_magnetic_atom": 0.018, "easy_axis": "c", "direction_is_clear_of_the_k_point_error": true, "spin_magnetisation_T": 0.19, "orbital_moments_μB": {"spins along c": {"Sc1": -0.006, "Sc2": -0.004, "Sc3": -0.003, "Ni1": 0.024, "Ni2": 0.024, "Ni3": 0.021, "Ni4": 0.022, "Rh": 0.061}, "spins along a": {"Sc1": -0.004, "Sc2": -0.004, "Sc3": -0.005, "Ni1": 0.038, "Ni2": 0.019, "Ni3": 0.022, "Ni4": 0.023, "Rh": 0.06}}}, "ground_state": {"method": "r²SCAN", "program": "dft", "energy_above_hull_meV_per_atom": 34, "magnetic_order": "ferromagnetic"}, "notes_on_the_results": {"notes": ["Spin–orbit coupling is added to the collinear state by second variation. In r²SCAN the spin moments within atomic spheres are Sc1 −0.09, Sc2 −0.11, Sc3 −0.09, Ni1 0.49, Ni2 0.34, Ni3 0.32, Ni4 0.39, Rh 0.46 μB. The magnetic atoms are taken to be those of Ni1, Ni2, Ni3, Ni4 and Rh.", "The easy axis is c. Spins at right angles to it, along a, cost 0.0176 meV per magnetic atom more, so K = 0.163 MJ/m³, to within about 0.067 from the k-points and how they are summed.", "In meV per magnetic atom, the energy along a less that along c is made of +0.0032 from spin–orbit coupling in second variation with smearing, +0.0144 from removing the smearing and +0.0000 from the dipolar fields between the atoms (without a sample's shape). Half the change in each element's spin–orbit energy is Sc −0.0001, Ni −0.0231, Rh +0.0246. That splits what two elements cause together equally between them, and would add up to the first part if second order were exact. The shares leave out what removing the smearing adds, so they are at best a rough guide to which element causes the anisotropy.", "Orbital moments are means over a site's atoms, projected on orthogonalised (Löwdin) atomic orbitals, in second variation, and positive where parallel to the atom's spin.", "The anisotropy field 2|K|/M would be 2.12 T and the hardness 2.34, but no field, magnetic hardness or energy product is given as a value where μ₀M is under 0.2 T.", "The elements' parts nearly cancel, so second variation may be far off a self-consistent result.", "The dipolar part is summed over the spin density of the run without spin–orbit coupling. It leaves out each atom's field on itself, taking an atom to be all the points that lie nearest to it.", "In its projected form, r²SCAN sees the spin density only along the direction that is being tested, so a tilt of the spins away from that direction has no exchange field. Symmetry lets the spins cant when they lie along some of these directions. The projected form leaves out the energy of that canting, which can exceed the whole anisotropy, and reverse its sign.", "By the DFT code's own check, second variation's spin–orbit part may be off even in sign, through terms of higher order in the coupling or too coarse a k-mesh.", "The finest k-mesh has 6,912 points. The directions' energies are summed on it by tetrahedra, which have no smearing but converge more slowly with the k-mesh. The density, the spin and orbital moments and the elements' shares have a Gaussian smearing of 0.1 eV. The PAW data and the cutoff, of 528 eV, are the defaults of the DFT code.", "The remaining notes are on the crystal's structure and ground state.", "DFT often gives a metal weak moments that the real one lacks, so this one's may not be real.", "The ground state leaves out spin–orbit coupling, which is strong on Rh, and can change or remove the moments, and with them the order and any gap."]}, "run_times": {"this_property": ["r²SCAN single point (12 atoms, 256 k-points, spin-polarised): 41 s on 8 vCPUs (Intel Xeon).", "NumPy and SciPy, dipolar sum over the spin density: 5 s on 8 vCPUs (Intel Xeon).", "r²SCAN single point with force-theorem magnetic anisotropy, continued from the converged state, 2 runs (12 atoms, 256 k-points, spin-polarised): 4.0 min (2,048-point k-mesh for the non-self-consistent bands) and 9.1 min (6,912-point k-mesh for the non-self-consistent bands) on 8 vCPUs (Intel Xeon).", "Together these used 1.8 vCPU-hours."]}}